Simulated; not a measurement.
{"formula": "ZnSb", "space_group": "Pbca", "property": "band gap under pressure", "method": {"name": "r²SCAN, from cells of slightly less and more volume with the shape and atoms relaxed, at 0 K", "program": "dft", "known_error": "In our tests of r²SCAN on nine mostly stiff crystals without moments, the gap's dE/d ln V was on average 1.0 eV from the measured one and its dE/dP 7 meV per GPa, though a soft crystal's error per GPa can be many times that."}, "notes": ["The slopes leave out spin–orbit coupling, which can change them."], "caution": "The crystal's structure or ground state is in some doubt; see the notes after the results.", "structure": {"cell": {"a": 6.218, "b": 7.732, "c": 8.136}, "sites": [["Zn", "8c", 0.0366, 0.1041, 0.1267], ["Sb", "8c", 0.1416, 0.5832, 0.8913]], "relaxed_in": "r²SCAN", "starting_structure": "a measured one from the Crystallography Open Database"}, "values": {"gap_slope_with_pressure_meV_per_GPa": 25.2, "gap_slope_with_log_volume_eV": -1.4, "least_direct_gap_slope_with_log_volume_eV": -2.71, "hydrostatic_bulk_modulus_GPa": 55.4}, "measured": ["The measured bulk modulus is about 54.8 GPa, at 300 K, from ultrasonic elastic constants (assessed by Jund et al., arXiv:1207.1670, 2012).", "Crystals usually soften as they warm, so a modulus that is measured at room temperature tends to lie below the true one at 0 K.", "Measured: bulk modulus 54.75 GPa (single crystal, 300 K, Hill average of ultrasonic elastic constants)."], "ground_state": {"method": "r²SCAN", "program": "dft", "energy_above_hull_meV_per_atom": 1, "band_gap_eV": 0.36, "band_gap_with_spin_orbit_eV": 0.34, "magnetic_order": "none"}, "notes_on_the_results": {"notes": ["With 1% less and more volume (steps of 0.01 in ln V), and the shape and atoms relaxed, the pressure changes by +0.57 and −0.54 GPa, which is a bulk modulus of 55.4 GPa. Each 1% of volume changes a by 0.34%, b by 0.30% and c by 0.35%.", "The r²SCAN gap changes by +14 meV when squeezed and by −14 meV when stretched, so dE/d ln V is −1.40 eV and dE/dP is 25.2 meV per GPa.", "The least direct gap changes by +27 meV when squeezed and by −27 meV when stretched, so its dE/d ln V is −2.71 eV and its dE/dP is 49.0 meV per GPa.", "The remaining notes are on the crystal's structure and ground state.", "In r²SCAN, a gap as narrow as this crystal's is often half the real one, or less."]}, "run_times": {"this_property": ["r²SCAN relaxation in a fixed cell, 6 runs (16 atoms, 96 k-points): from 11 s (1 step) to 49 s (4 steps) on 16 vCPUs, summing to 2.3 min.", "r²SCAN single point with band energies, 3 runs (16 atoms, 72 k-points, bands at 35 k-points): 9 to 11 s each on 16 vCPUs (AMD EPYC), summing to 29 s.", "Together these used 44 vCPU-minutes."]}}